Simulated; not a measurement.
{"formula": "Ni2RhIr", "space_group": "I-4m2", "property": "orbital make-up of the electronic states", "method": {"name": "r²SCAN, with Löwdin's projections of the states", "program": "our DFT code", "known_error": "In our tests on 61 crystals, our DFT code and VASP agreed within 0.05 eV on a centre and 1 point on a share nine times in ten, but another choice of orbitals often changes a share by 10 to 60% of itself, and typically moves a centre by 0.1 eV, or by 0.3 for an early metal's d and 0.7 for a metal's p."}, "notes": ["Our DFT code projects the states on free atoms' orbitals, made orthogonal by Löwdin's method, and our own script averages over energy, so counts and shares are approximate.", "A shell's centre is the mean energy of the middle 80% of its filled states, over all its element's atoms, and its marks are the means around their 10% and 90% points. Its count includes its share of the bonds, so a formally empty shell has one too.", "Energies are from the Fermi level, and states are counted down to −12 eV. A shell may have gaps between its marks, so its centre is a mean and needn't be a level. Weight in a distant band can pull a mark far out, and the centre too.", "Densities of states are of both spins, and are converged to about 5%, except beside narrow peaks and in dips. Those at the Fermi level are averaged over about 0.1 eV, so beside a steep edge they take in its tail.", "The rest of the states lies in shells that aren't named, such as most elements' outer s, or in no orbital, as between the atoms. Most metals' empty p shells aren't projected on, so their neighbours' counts and shares take in part of that weight.", "These states are calculated without spin–orbit coupling, which would split Ir 5d."], "caution": "The crystal's structure or ground state is in some doubt; see the notes after the results.", "structure": {"cell": {"a": 3.627, "c": 7.465}, "sites": [["Ni", "2a", 0, 0, 0], ["Ni", "2c", 0, 0.5, 0.25], ["Rh", "2b", 0, 0, 0.5], ["Ir", "2d", 0, 0.5, 0.75]], "relaxed_in": "r²SCAN", "starting_structure": "a calculated one from the Alexandria database"}, "values": {"filled_shells": {"Ni 3d": {"electrons_per_atom": 8.8, "centre_eV": -2.06, "lower_mark_eV": -4.4, "upper_mark_eV": -0.6}, "Rh 4d": {"electrons_per_atom": 8.2, "centre_eV": -3.52, "lower_mark_eV": -5.9, "upper_mark_eV": -0.9}, "Ir 5d": {"electrons_per_atom": 7.9, "centre_eV": -3.77, "lower_mark_eV": -5.9, "upper_mark_eV": -0.8}}, "states_at_the_fermi_level_per_eV_per_atom": 1.12, "mean_states_per_eV_per_atom_in_ranges_from_the_fermi_level": {"−1.5 to 0 eV": 1.58, "−0.3 to 0 eV": 0.99, "0 to 0.3 eV": 1.31, "0 to 1.5 eV": 0.85}, "shares_at_the_fermi_level_percent": {"Ni 3d": 49, "Ir 5d": 25, "Rh 4d": 22, "the rest": 4}, "states_at_the_fermi_level_per_eV_per_atom_of_its_element": {"Ni 3d": 1.09, "Rh 4d": 1.0, "Ir 5d": 1.14}}, "ground_state": {"method": "r²SCAN", "program": "our DFT code", "energy_above_hull_meV_per_atom": 24, "magnetic_order": "antiferromagnetic", "kind_of_order_is_decided_in_this_method": false}, "notes_on_the_results": {"notes": ["Within 1.5 eV of the Fermi level the density of states, per eV and atom and averaged over about 0.1 eV, is highest (1.98) at −1.45 eV. Within 1.5 eV of the Fermi level it is lowest (0.30) at the upper end of that range.", "The remaining notes are on the crystal's structure and ground state.", "The magnetic order is undecided, since the lowest states are too close to rank with confidence. DFT often gives a metal weak moments that the real one lacks, so this one's may not be real."]}, "run_times": {"this_property": ["Our DFT code, r²SCAN single point with density of states (8 atoms, 11×11×11 k-mesh, 20×20×20 k-mesh for the density of states, spin-polarised): 3.6 min on 16 vCPUs (AMD EPYC)."]}}